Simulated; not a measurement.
{"formula": "Sr3Ta6Si4O26", "space_group": "P-62m", "property": "point defect", "of": {"defect": "Ti on Ta's site"}, "method": {"name": "r²SCAN supercell at one k-point, searched from several starting structures in PBEsol, corrected for its size, and set against HSE06's band edges", "program": "VASP 6.6.1, with our DFT code for the band edges and the permittivity, and pydefect 0.10.1 for the correction", "known_error": "Twenty-four acceptors' levels were 0.26 eV from measured ones on average, and mostly too deep, and localised holes were up to 0.8 eV too deep; formation energies were 0.5 eV off for Schottky and Frenkel pairs, nearly all in halides, and a like calculation of neutral oxygen vacancies was 0.8 eV off."}, "notes": ["Charges from +3 to −2 were calculated, in a supercell of 117 atoms whose images lie 11.7 Å apart. There, at one mean-value k-point, away from Γ, VASP relaxed 20 defect structures with PBEsol, and then, with r²SCAN, the best at each charge that the defect held. A relaxation stops, often at its first step in the second functional, once it is predicted to gain under 4 meV more in the first or 8 meV in the second, and that gain is counted. One that runs out of steps may have up to 50 meV left. The size correction (after Kumagai and Oba) uses a static permittivity of 30 to 71 by axis.", "Where Ti has a partly filled d or f shell, its levels are less sure, since r²SCAN misplaces such a shell.", "The remaining notes are on the crystal's structure and ground state.", "In a wide-gap oxide of Ti, V, Nb, Ta, Mo or W, the gap in r²SCAN is typically 0 to 15% below the measured edge of absorption, by our tests."], "caution": "Some of these results are doubtful; see the notes after them.", "values": {"host_band_gap_eV": 4.71, "stable_charges": null, "transition_levels": [{"charges": "+2/+1", "above_valence_band_eV": null, "below_conduction_band_eV": null}, {"charges": "+1/0", "above_valence_band_eV": null, "below_conduction_band_eV": null}, {"charges": "0/-1", "above_valence_band_eV": 1.3, "below_conduction_band_eV": 3.41, "kind": "hole localised at the defect"}], "formation_energy_with_fermi_level_at_valence_band_top_eV": {"+2": -0.48, "+1": null, "0": 1.58, "-1": 2.88, "-2": 7.6}, "formation_energy_with_fermi_level_in_mid_gap_eV": 0.53, "growth_for_these_energies": {"favours_the_defect": "most", "chemical_potentials_from_elements_at_0_K_eV": {"Ti": -7.78, "Ta": -8.35}, "in_equilibrium_with": ["O₂ gas at 1000 K and 1 bar", "solid SiO₂ from the Materials Project", "solid SrTa₂O₆ from the Materials Project", "solid TiO₂ from the Materials Project", "solid Sr₄Ti₅Si₄O₂₂ from the Materials Project"]}, "unpaired_electrons": {"+2": 1, "+1": 0, "0": 1, "-1": 0}, "capture_of_a_carrier": {"charge_before": 0, "captures": "electron", "zero_phonon_line_eV": 3.41, "relaxation_energy_eV": 1.5, "mean_phonon_energy_meV": 61, "huang_rhys_factor": 24.6, "classical_barrier_to_nonradiative_capture_eV": 0.61, "emission_peak_if_radiative_eV": 1.91, "emission_width_at_300_K_eV": 0.78}}, "structure": {"cell": {"a": 8.932, "c": 7.633}, "sites": [["Sr", "3f", 0.3993, 0, 0], ["Ta", "6i", 0.7616, 0, 0.255], ["Si", "4h", "1/3", "2/3", 0.2891], ["O", "2d", "1/3", "2/3", 0.5], ["O", "3f", 0.7848, 0, 0], ["O", "3g", 0.713, 0, 0.5], ["O", "6i", 0.187, 0, 0.2713], ["O", "12l", 0.1774, 0.6868, 0.2061]], "relaxed_in": "r²SCAN", "starting_structure": "a measured one from the Crystallography Open Database"}, "ground_state": {"method": "r²SCAN", "program": "our DFT code", "energy_above_hull_meV_per_atom": 5, "magnetic_order": "none"}, "notes_on_the_results": {"notes": ["Aligned by the mean electrostatic potential, HSE06's valence-band top lies 0.74 eV below r²SCAN's, and its conduction-band bottom 0.26 eV above r²SCAN's, whose gap is 3.70 eV with the supercell's settings. These values leave out spin–orbit coupling, which narrows the ground state's gap by 0.04 eV. Unless it is said below, a deep level stays put while those edges move, so its depth changes by that edge's shift.", "At the level (0/−1) the hole is localised on a single O (one with 2 Sr, 1 Ta and 1 Ti neighbours). Its energy is taken from the orbital that it empties, in the distorted cell with that orbital filled, since r²SCAN would spread it out, and moves with the valence-band top from r²SCAN to HSE06.", "At a charge of −1, it has 6 O at 1.88 to 2.01 Å, where Ta had 6 O at 1.92 to 2.04 Å. At a charge of +2, with one unpaired electron and 89% of the atoms' spin on two O, it has 6 O at 1.76 to 2.10 Å, where Ta had 6 O at 1.92 to 2.04 Å, and lies 0.4 Å off the site, and one O atom has moved 1.0 Å off its site, and two O have formed a bond of 1.33 Å. At a charge of 0 the defect has the localised hole. 76% of its orbital is on one O. The O's bond to Ta, of 1.92 Å, lengthens by 0.17 Å, its bond to Ti, of 1.95 Å, lengthens by 0.16 Å, and its 2 bonds to Sr, of 2.99 Å, change by between −0.26 and +0.33 Å. The O moves 0.27 Å relative to those neighbours.", "At a charge of +1 it or the atoms near it can rearrange, but the best such structure that was found misses being stable by 0.29 eV where it comes nearest: it has 6 O at 1.79 to 2.04 Å, where Ta had 6 O at 1.92 to 2.04 Å, and lies 0.3 Å off the site, and one O atom has moved 1.0 Å off its site, and two O have formed a bond of 1.49 Å.", "These energies put the crystal 5 meV per atom above its competing phases of other formulas, which is within the functional's error, so it is taken as level with them, which narrows the chemical potentials' range or fixes them.", "At a charge of 0 the defect can capture an electron from the conduction-band bottom, which frees 3.41 eV. The atoms then move, by 3.9 amu^½ Å in mass-weighted distance, and give 1.50 eV to phonons, so the emission peaks at 1.91 eV. Of that relaxation, 0.40 eV is the correction for the cell's size, mostly for the ions' polarisation beyond it. The motion and its forces are only those within the cell. By the forces that set off that motion, the phonons' mean energy is 61 meV, and so the Huang–Rhys factor is 25. That makes the band 0.71 eV wide at half its height in the cold, and 0.78 eV at 300 K. The two states' parabolas cross 0.61 eV up, which is the classical barrier to capture without light. Any error in HSE06's gap passes into these energies. Stiff modes rule the phonons' mean energy, so the Huang–Rhys factor is a lower bound. This isn't the light of a transition within Ti's own d or f shells, which wasn't calculated. In our tests in GaN, this method's emission peaks were 0.15 to 0.9 eV too low.", "These further numbers aren't settled. A state at a charge of +3 isn't counted, since this method can't put a further, loosely held hole on the same footing as the trapped first one. If it is counted, then by r²SCAN's own states, at +3, +2, +1, 0, −1 and −2, without the trapped one, (+3/+2) lies 0.18 eV above the valence-band top.", "The closed shell at a charge of +1 came out unstable beside a stable open one, from whose structure it wasn't started. So a lower form or spin of it may have been missed, and its energy and levels aren't settled. By this method a hole also traps itself in the perfect crystal, by 1.05 eV, so no more than the rest of its depth binds it to the defect.", "These numbers aren't settled, and are only for information. The charges that came out stable are +2, 0 and −1. With the Fermi level at the valence-band top, the formation energy came out at 0.85 eV at a charge of +1. Counted from the valence-band top, the runs put the level (+2/0) at 1.03 eV.", "O₂ is taken as no richer than at 1000 K and 1 bar, and all else is at 0 K. With the Fermi level less than 0.24 eV above the valence-band top, or less than 1.83 eV below the conduction-band bottom, its energy is below zero, so it would form until it had pushed the Fermi level back.", "At a charge of −2, where it isn't stable, the last carriers may be the band's own, which only so small a cell holds near the defect. Only the nearest neighbours are listed, so longer bonds may be left out. In such a compound of Ta, HSE06's gap may be too wide as well as too narrow, and the levels' depths err with it. The edges' error also passes into the formation energies of charged states, and of those with a shallow or localised carrier."]}, "run_times": {"this_property": ["Our DFT code, HSE06 single point (39 atoms, 3×3×3 k-mesh): 2.5 min on 16 vCPUs (AMD EPYC).", "Our DFT code, r²SCAN single point with band energies (39 atoms, 4×4×4 k-mesh, bands at 4 k-points): 16 s on 16 vCPUs (AMD EPYC).", "Our DFT code, r²SCAN DFPT Γ-point phonons, permittivity and Born charges with their ground state (39 atoms, 3×3×3 k-mesh, further k-points of its own for the field's response): 2.7 min on 16 vCPUs (AMD EPYC).", "pydefect, finite-size charge corrections, 32 runs: 2 to 4 s each on 4 vCPUs (AMD EPYC), summing to 87 s.", "Its runs, timed or not, include those on the perfect crystal, and any on an element, but not those behind its hull of competing phases."]}}